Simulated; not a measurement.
{"formula": "LaRh2GeSb", "space_group": "P4/nmm", "property": "Mössbauer parameters", "of": {"nucleus": "121Sb"}, "method": {"name": "r²SCAN", "program": "dft", "known_error": "In our tests its isomer shifts missed 16 measured ones by 0.5 mm/s on average, and its quadrupole couplings missed 83 measured ones of various elements, three of them Sb's, by 10% in the median."}, "notes": ["The parameters are for atoms at rest. Velocities are for the γ ray of 37.13 keV. The coupling is eQVzz, for the ground level's tabulated quadrupole moment Q of −543 mb (Stone, IAEA, INDC(NDS)-0833, 2021).", "The isomer shift is against InSb, from the density at the nucleus by a straight line that is fitted to the measured shifts of 16 sites. In our tests that line put InSb itself at +0.47 mm/s, and not at zero. How well it ranks similar crystals hasn't been tested.", "Spin–orbit coupling is left out, which can move the gradients at and beside Sb. In our tests it moved some heavy elements' by next to nothing, and Bi's in Bi₂Se₃ by over half."], "values": {"sites": {"Sb": {"isomer_shift_mm_per_s": 1.98, "quadrupole_coupling_mm_per_s": 1.53, "Vzz_1e21_V_per_m2": -3.5, "asymmetry": 0, "Vzz_axis": "along c (towards a neighbouring Rh)"}}}, "structure": {"origin_choice": 2, "cell": {"a": 4.388, "c": 10.473}, "sites": [["La", "2c", 0.25, 0.25, 0.2691], ["Rh", "2a", 0.75, 0.25, 0], ["Rh", "2c", 0.25, 0.25, 0.6126], ["Ge", "2b", 0.75, 0.25, 0.5], ["Sb", "2c", 0.25, 0.25, 0.8605]], "relaxed_in": "r²SCAN", "starting_structure": "a calculated one from the Open Quantum Materials Database"}, "ground_state": {"method": "r²SCAN", "program": "dft", "energy_above_hull_meV_per_atom": 19, "magnetic_order": "none"}, "notes_on_the_results": {"notes": ["By Löwdin's projections, Sb's valence shell holds 1.49 s and 3.41 p electrons, of which the p orbital along the axis of Vzz holds 1.13 electrons, and the two across it 1.14 each on average. These counts move charge from anions to cations, so they compare only between sites with like neighbours, and to about 0.03 electron. In our tests an imbalance of under 0.2 electron followed the gradient poorly. In a few test crystals an s electron was worth about −19 mm/s of shift, and a p electron +1."]}, "run_times": {"this_property": ["r²SCAN single point with electric field gradients, 2 runs (10 atoms): 11 s (968 k-points) and 20 s (1,960 k-points) on 16 vCPUs (AMD EPYC).", "r²SCAN single point (10 atoms, 432 k-points): 35 s on 4 vCPUs (AMD EPYC).", "Together these used 11 vCPU-minutes."]}}